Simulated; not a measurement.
{"formula": "Ca2P2O7", "space_group": "P2_1/c", "property": "lattice thermal conductivity", "of": {"temperature_K": 300}, "method": {"name": "the phonons' Boltzmann equation with three-phonon, four-phonon and isotope scattering, and wave-like tunnelling between branches, on forces from r²SCAN", "program": "The DFT code, phono3py 4.13 and FourPhonon 1.3, with our own scripts for the force constants", "known_error": "In our test of r²SCAN near 300 K on 7 crystals with such strongly damped phonons, it was typically a factor of 1.4 from the measured value, and mostly too low."}, "notes": ["The crystal is taken as perfectly ordered, and any mixing of its elements on one kind of site, as in a solid solution, would usually lower the conductivity, and greatly if their masses differ widely.", "The conductivity is a mean over directions, for the perfect lattice as it is at 0 K, whether or not that survives to this temperature.", "The force constants were fitted to the forces in 70 randomly displaced supercells, with Born charges found by perturbation theory with r²SCAN.", "The strongest bonds set the cubic forces' share, which says little of a loosely held atom.", "The carriers' medians are weighted by the heat that each mode carries, and that of the free path needn't be the product of the other two. These medians follow whichever modes still carry the heat, so more scattering can raise them.", "Branches are counted from the lowest at each wavevector.", "The phonons' mesh has 105 wavevectors, and a listed mode's share of the heat is that of all its equivalent wavevectors together. The modes nearest Γ also stand for the longer waves that the mesh misses, so their shares, and those of the lowest frequencies, depend on the mesh. The four-phonon rates are sampled at random, so the lifetime and share of a mode that is scattered mostly that way can be far off.", "Tunnelling between branches is in the conductivity, and is left out of the shares of the heat and of the medians.", "An element's sites are numbered in the order in which the structure lists them.", "Wavevectors q are in the reciprocal axes of the conventional cell.", "The remaining notes are on the crystal's structure and ground state.", "A real form can lie above another if it is made at high pressure or temperature. DFT can also misrank two forms, as r²SCAN puts rutile above anatase, and hcp Co above bcc.", "The gap in r²SCAN is typically 20 to 30% too narrow, by our tests."], "caution": "Some of these results are doubtful; see the notes after them.", "values": {"conductivity_W_per_m_K": 1.4, "conductivity_by_axis_W_per_m_K": {"a": 1.3, "b": 1.3, "c": 1.4}, "principal_conductivities_W_per_m_K": [1.3, 1.3, 1.4], "isotopically_pure_conductivity_W_per_m_K": 1.4, "conductivity_in_100_nm_grains_W_per_m_K": 1.3, "conductivity_by_axis_within_one_100_nm_grain_W_per_m_K": {"a": 1.3, "b": 1.2, "c": 1.2}, "frequency_below_which_heat_is_carried_in_100_nm_grains_cm-1": {"50%": 66, "90%": 255}, "percent_of_heat_by_the_lowest_three_branches_in_100_nm_grains": 47, "lattice_thermal_diffusivity_mm2_per_s": 0.63, "isochoric_heat_capacity_MJ_per_m3_K": 2.13, "heat_carriers": {"median_free_path_nm": 3.5, "median_speed_km_per_s": 2.6, "median_lifetime_ps": 1.3, "percent_of_heat_capacity_that_carries_half_the_heat": 1.1}, "frequency_below_which_heat_is_carried_cm-1": {"50%": 63, "90%": 236}, "percent_of_heat_by_frequency_cm-1": {"0 to 50": 36, "50 to 100": 32, "100 to 150": 12, "150 to 200": 7, "200 to 250": 4, "250 to 300": 2, "300 to 350": 2, "350 to 400": 1, "over 400": 5}, "percent_of_heat_by_branch": {"1": 13, "2": 27, "3": 11, "4": 6, "5": 5, "6": 2, "7 to 132": 35}, "modes_that_carry_the_most_heat": [{"branch": 2, "at": "q = (0, 0, 1/3)", "equivalent_wavevectors": 2, "frequency_cm-1": 34, "speed_km_per_s": 3.9, "lifetime_ps": 12, "percent_of_heat": 6.8}, {"branch": 2, "at": "q = (0, 1/5, 0)", "equivalent_wavevectors": 2, "frequency_cm-1": 31, "speed_km_per_s": 3.9, "lifetime_ps": 13, "percent_of_heat": 5.8}, {"branch": 3, "at": "q = (1/7, 0, 1/21)", "equivalent_wavevectors": 2, "frequency_cm-1": 66, "speed_km_per_s": 5.6, "lifetime_ps": 3.1, "percent_of_heat": 3.6}, {"branch": 4, "at": "q = (0, 0, 1/3)", "equivalent_wavevectors": 2, "frequency_cm-1": 56, "speed_km_per_s": 5.5, "lifetime_ps": 2.4, "percent_of_heat": 2.6}, {"branch": 2, "at": "q = (1/7, 1/5, 1/21)", "equivalent_wavevectors": 4, "frequency_cm-1": 48, "speed_km_per_s": 3.7, "lifetime_ps": 3.0, "percent_of_heat": 2.4}, {"branch": 2, "at": "q = (1/7, 0, 1/21)", "equivalent_wavevectors": 2, "frequency_cm-1": 37, "speed_km_per_s": 3.5, "lifetime_ps": 5.1, "percent_of_heat": 2.4}, {"branch": 2, "at": "q = (1/7, 0, −2/7)", "equivalent_wavevectors": 2, "frequency_cm-1": 31, "speed_km_per_s": 3.5, "lifetime_ps": 5.3, "percent_of_heat": 2.4}, {"branch": 2, "at": "q = (1/7, 1/5, −2/7)", "equivalent_wavevectors": 4, "frequency_cm-1": 46, "speed_km_per_s": 3.5, "lifetime_ps": 3.2, "percent_of_heat": 2.3}], "heat_capacity_weighted_anharmonic_linewidth_percent_of_frequency": 4.3, "cubic_forces_at_classical_thermal_displacements_percent_of_harmonic": 13, "four_phonon_percent_of_heat_carrying_phonons_scattering": 18, "tunnelling_percent_of_conductivity": 45}, "structure": {"cell": {"a": 5.332, "b": 8.487, "c": 13.751, "beta": 112.95}, "sites": [["Ca", "4e", 0.0204, 0.1859, 0.2643], ["Ca", "4e", 0.3514, 0.1123, 0.5904], ["P", "4e", 0.2996, 0.7353, 0.027], ["P", "4e", 0.4062, 0.5119, 0.6807], ["O", "4e", 0.0746, 0.6579, 0.0522], ["O", "4e", 0.2471, 0.7411, 0.911], ["O", "4e", 0.2503, 0.5994, 0.7358], ["O", "4e", 0.2874, 0.0313, 0.7571], ["O", "4e", 0.3104, 0.1567, 0.163], ["O", "4e", 0.3336, 0.5855, 0.5653], ["O", "4e", 0.432, 0.1456, 0.4153]], "relaxed_in": "r²SCAN", "starting_structure": "a calculated one from the Materials Project"}, "ground_state": {"method": "r²SCAN", "program": "dft", "energy_above_hull_meV_per_atom": 6, "magnetic_order": "none"}, "notes_on_the_results": {"notes": ["The direction of the lowest principal value lies 26° from a.", "The conductivity would be 15% higher without four-phonon scattering, and 1% lower in the relaxation-time approximation.", "Our own correction for the longest sound waves, which phono3py's mesh samples poorly, gives 10% of the conductivity.", "The grains' walls are taken to scatter every phonon. The conductivity in grains includes 0.60 W/(m K) of tunnelling, which was calculated again with the walls' scattering added to the modes' widths. The values by axis within one grain include tunnelling.", "Tunnelling isn't calculated again for the mean values without four-phonon scattering and with one isotope of each element, but is held at 0.60 W/(m K).", "By the fitted force constants, the lowest optical mode at Γ is 64 cm⁻¹, moving the atoms mostly along a, with 58% of its kinetic energy on O (14% on O4 and 10% on O2), 21% on Ca (13% on Ca1) and 21% on P (12% on P2); and the lowest mode of the waves that double the cell, at q = (0, 1/2, 0), is 34 cm⁻¹, with 50% of its kinetic energy on O, 30% on Ca (19% on Ca1 and 12% on Ca2) and 20% on P (10% on P1). Under 40 cm⁻¹ the fit can be off by tens of cm⁻¹, and can hide a weak instability. A mode can be low because its atoms are heavy, so these shares needn't show which atom is held most loosely.", "At 300 K its phonons are strongly damped. Heat then also shifts their frequencies, which is left out, and can change the value by a third or more.", "The fitted force constants give no imaginary phonon.", "Its harmonic spectrum, by frozen waves, leaves it unsettled whether any mode is imaginary. The lowest came out at 5i cm⁻¹ at q = (0, 1/6, 0).", "The remaining notes are on the crystal's structure and ground state.", "The crystal lies 6 meV per atom above another structure of this formula, in space group P4_1."]}, "run_times": {"this_property": ["Drawing of randomly displaced supercells: 6 s on 4 vCPUs (AMD EPYC).", "r²SCAN single point, 74 runs: from 10 s (132 atoms, 2 k-points) to 46 s (220 atoms, 3 k-points) on 16 vCPUs (AMD EPYC), summing to 29 min.", "r²SCAN DFPT permittivity and Born charges with their ground state (44 atoms, 24 k-points, further k-points of its own for the field's response): 46 s on 16 vCPUs (AMD EPYC).", "phono3py and FourPhonon, phonon Boltzmann transport with three-phonon scattering and randomly sampled four-phonon processes, after a fit of force constants to given forces (44 atoms, 105 three-phonon q-points): 14 min on 16 vCPUs (AMD EPYC).", "Together these used 12 vCPU-hours."]}}